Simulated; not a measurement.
{"property": "how strain changes a hop's barrier", "host": "zinc-blende ZnTe", "formula": "ZnTe", "defect": "an interstitial Ga", "symbol": "Ga_i", "method": "Plane-wave PAW DFT, in a supercell of 256 sites with one k-point away from Γ, Gaussian smearing of 0.01 eV and no symmetry, at 0 K and without vibrations, dispersion or spin–orbit coupling. The starts are the lowest form and the highest saddle of the lowest path for long-range travel that a search with elastic bands had found in r²SCAN, without strain and with an older build. r²SCAN relaxed the atoms to 0.005 eV/Å without strain, and to 0.01 at each strain of the series. The saddle, to twice those forces, came from a minimum-mode search that tested its curvature and order once but not its ends, and was mostly followed by relaxations across that mode and our own Newton steps along it. HSE06 and PBEsol each moved the atoms again, without strain. Each method has its own lattice and elastic constants, and its cutoff's middle is 450 eV in r²SCAN, 390 eV in HSE06 and 390 eV in PBEsol. Each relaxed cell was searched for lower electronic states. A strained one starts from the unstrained structure and magnetic order, so another form may come lower under strain. Dipoles come from the stress less the perfect supercell's, averaged over the defect's own symmetry. Charged formation energies have Kumagai and Oba's correction, with r²SCAN's static permittivity and its slope in the strain. Their dipoles take the band edge's own slope, in place of the program's estimated offset. A barrier is a plain difference of energies.", "known_error": "This kind missed its check against measurements. The main methods missed five measured migration volumes, all small, by 93% of their mean size on average. Only one was in a host with a gap, germanium, where r²SCAN has the right sign but over twice the size. No saddle's anisotropy was checked. A migration volume can depend on the supercell's size, mostly in oxides and Ge. In r²SCAN a larger supercell changed 13 of 77 migration volumes by over 10% and 0.5 Å³, with a median of 19% among those. Ten of them were among the 32 in oxides, and two among the five in Ge.", "definitions": "Strain and stress are positive in tension. The conventional cell's a lies along x and its b in the plane of x and y, and tensors are listed as xx, yy, zz, yz, xz and xy. The elastic dipole is minus the formation energy's slope in the strain, with the atoms' chemical potentials fixed. The relaxation volume is that energy's slope in the pressure, where 1 Å³ is 6.24 meV/GPa. It's the crystal's change of volume at a fixed number of sites. An atom's listed neighbours are only its nearest, and may leave out bonds that are over about a tenth longer. A charged defect's values depend on where its electrons go, and have the Fermi level tied to the valence band's top unless they name the conduction band. Where a strain splits either edge, dipoles and slopes take its mean. The barrier is the saddle's energy over the lowest form's, which needn't lie beside it, and leaves out the defect's formation. The migration dipole is the saddle's less the mean over the lowest form's orientations, and a positive migration volume means that pressure raises the barrier. Under biaxial strain the crystal is a film on the named plane with a free face, and under uniaxial stress a bar along the named direction with free sides, both by linear elasticity. Slopes are for the printed orientation under each equivalent plane or direction. The series takes at each sign the one that lowers the energy most, as if the defect could turn, and does so for the form and the saddle separately, so it gives the easiest copy of this hop, which needn't be enough for long-range travel. The barrier's slopes hold only while a strain splits the lowest form's orientations by less than kT.", "notes": ["This charge needn't be the stable one at a given Fermi level."], "host_crystal": {"space_group": "F-43m", "a_b_c_Å": {"r²SCAN": [6.114, 6.114, 6.114], "HSE06": [6.146, 6.146, 6.146], "PBEsol": [6.066, 6.066, 6.066]}, "volume_per_atom_Å3": {"r²SCAN": 28.57, "HSE06": 29.02, "PBEsol": 27.9}, "bulk_modulus_GPa": {"r²SCAN": 50, "HSE06": 48, "PBEsol": 50}, "elastic_constants_in_r²SCAN_GPa": {"C11": 72, "C12": 39, "C44": 34}, "band_gap_eV": {"r²SCAN": 1.8, "HSE06": 2.16, "PBEsol": 1.24}, "gap_under_pressure_meV_per_GPa": {"r²SCAN": 101.0, "HSE06": 109.3, "PBEsol": 94.1}}, "lowest_form": {"charge": 1, "net_spin_μB": 0, "structure_in_r²SCAN": {"point_group_within_0.04_Å": "-43m", "in_words": "One Ga lies between the sites, with 4 Zn at 2.78 Å and 6 Te at 3.12 Å.", "nearest_atoms_Å": ["Ga 0.00 0.00 0.00", "Zn 1.60 -1.60 1.60", "Zn -1.60 1.60 1.60", "Zn -1.60 -1.60 -1.60", "Zn 1.60 1.60 -1.60", "Te -3.12 0.00 0.00", "Te 0.00 -3.12 0.00", "Te 3.12 0.00 0.00", "Te 0.00 3.12 0.00", "Te 0.00 0.00 3.12", "Te 0.00 0.00 -3.12"]}, "Bader_charges_and_volumes_in_r²SCAN": "Ga +0.31 e and 18.4 Å³; the perfect host's Te -0.61 e and 40.1 Å³; the perfect host's Zn +0.61 e and 17.0 Å³", "elastic_dipole_eV": {"r²SCAN": [7.1, 7.1, 7.1, 0.0, 0.0, 0.0], "HSE06": [7.0, 7.0, 7.0, 0.0, 0.0, 0.0], "PBEsol": [6.9, 6.9, 6.9, 0.0, 0.0, 0.0]}, "relaxation_volume_Å3": {"r²SCAN": 23.0, "HSE06": 23.5, "PBEsol": 22.0}, "relaxation_volume_with_the_Fermi_level_at_the_conduction_band_Å3": {"r²SCAN": 39.1, "HSE06": 41.0, "PBEsol": 37.1}}, "saddle": {"charge": 1, "net_spin_μB": 0, "structure_in_r²SCAN": {"point_group_within_0.04_Å": "3m", "in_words": "One Ga lies between the sites, with 3 Zn at 2.73 Å and 3 Te at 2.82 Å. The host's other largest moves are Te by 0.32 Å, Te by 0.32 Å, Te by 0.32 Å and Zn by 0.31 Å.", "nearest_atoms_Å": ["Ga 0.00 0.00 0.00", "Zn 0.70 0.70 -2.54", "Zn 0.70 -2.54 0.70", "Zn -2.54 0.70 0.70", "Te -1.03 2.41 -1.03", "Te -1.03 -1.03 2.41", "Te 2.41 -1.03 -1.03", "Zn 3.91 -2.58 -2.58"]}, "Bader_charges_and_volumes_in_r²SCAN": "Ga +0.30 e and 20.2 Å³", "elastic_dipole_eV": {"r²SCAN": [9.0, 9.0, 9.0, -3.1, -3.1, -3.1], "HSE06": [9.0, 9.0, 9.0, -3.0, -3.0, -3.0], "PBEsol": [8.4, 8.4, 8.4, -3.0, -3.0, -3.0]}, "relaxation_volume_Å3": {"r²SCAN": 28.8, "HSE06": 30.2, "PBEsol": 26.8}, "relaxation_volume_with_the_Fermi_level_at_the_conduction_band_Å3": {"r²SCAN": 45.0, "HSE06": 47.7, "PBEsol": 41.9}}, "hop": {"largest_moves_between_its_ends": "Ga by (1.5, 1.5, 1.5) Å", "barrier_eV": {"r²SCAN": 1.13, "HSE06": 1.18, "PBEsol": 1.15}, "migration_dipole_eV": {"r²SCAN": [1.8, 1.8, 1.8, -3.1, -3.1, -3.1], "HSE06": [2.0, 2.0, 2.0, -3.0, -3.0, -3.0], "PBEsol": [1.5, 1.5, 1.5, -3.0, -3.0, -3.0]}, "migration_volume_Å3": {"r²SCAN": 5.9, "HSE06": 6.7, "PBEsol": 4.8}, "slopes_of_the_barrier": {"meV_per_%_of_biaxial_strain": {"(0 0 1), (0 1 0), (1 0 0)": {"r²SCAN": -17, "HSE06": -18, "PBEsol": -13}}, "meV_per_%_of_strain_under_uniaxial_stress": {"[1 1 0], [0 1 1], [1 0 1]": {"r²SCAN": 23, "HSE06": 22, "PBEsol": 24}, "[1 -1 0], [1 0 -1], [0 1 -1]": {"r²SCAN": -39, "HSE06": -40, "PBEsol": -37}}}, "classical_rates_with_an_assumed_prefactor_of_1e13_per_s": {"at_400_°C": {"log10_of_hops_per_s": {"r²SCAN": 4.5, "HSE06": 4.2, "PBEsol": 4.4}, "factor_at_1_GPa_of_pressure": {"r²SCAN": 0.53, "HSE06": 0.49, "PBEsol": 0.6}, "range_of_the_methods_in_decades": 0.4}}}, "agreement_of_the_methods": "Each of the defect's volumes and slopes has 3 methods. Of the 8 that aren't close to zero, they agree on every sign, and their range is a median 10% of the largest size.", "series_in_r²SCAN": {"hydrostatic_pressure": {"volume_change_%": [-1.5, 0.0, 1.5], "pressure_GPa": [0.77, 0.0, -0.72], "lowest_form": {"mean_distance_from_Ga_to_its_4_nearest_Zn_Å": [2.764, 2.778, 2.793]}, "saddle": {"mean_distance_from_Ga_to_its_3_nearest_Zn_Å": [2.705, 2.729, 2.752]}, "barrier_eV": [1.157, 1.13, 1.102]}, "biaxial_strain_on_(0 0 1)_unless_another_is_named": {"strain_%": [-2.0, -1.0, 0.0, 1.0, 2.0], "stress_GPa": [-1.47, -0.71, 0.0, 0.66, 1.27], "volume_change_per_unit_strain": 0.91, "lowest_form": {"mean_distance_from_Ga_to_its_4_nearest_Zn_Å": [2.761, 2.77, 2.778, 2.787, 2.795]}, "saddle": {"mean_distance_from_Ga_to_its_3_nearest_Zn_Å": [2.702, 2.716, 2.729, 2.742, 2.758]}, "barrier_eV": [1.139, 1.141, 1.13, 1.107, 1.071]}, "uniaxial_stress_along_[1 1 0]_unless_another_is_named": {"strain_%": [-1.0, 0.0, 1.0], "stress_GPa": [-0.69, 0.0, 0.66], "volume_change_per_unit_strain": 0.45, "lowest_form": {"mean_distance_from_Ga_to_its_4_nearest_Zn_Å": [2.774, 2.778, 2.783]}, "saddle": {"direction": ["[1 1 0]", null, "[1 -1 0]"], "mean_distance_from_Ga_to_its_3_nearest_Zn_Å": [2.725, 2.729, 2.738]}, "barrier_eV": [1.107, 1.13, 1.087]}}, "run_times": ["r²SCAN relaxation and search for lower states of the perfect supercell, in the DFT code (256 atoms): 494 s on 32 vCPUs (AMD EPYC).", "r²SCAN relaxation and search for lower states, in the DFT code (257 atoms): 685 s on 32 vCPUs (AMD EPYC 9755).", "r²SCAN relaxations and searches for lower states under strain of the perfect supercell, in the DFT code, 4 runs (256 atoms): 1,006 to 2,135 s each on 32 vCPUs (AMD EPYC 9755).", "r²SCAN relaxations and searches for lower states under strain, in the DFT code (257 atoms): 5,232 s on 32 vCPUs (AMD EPYC 9755).", "r²SCAN saddle search and search for lower states, in the DFT code (257 atoms): 3,703 s on 32 vCPUs (AMD EPYC 9755).", "r²SCAN saddle searches and searches for lower states under strain, in the DFT code (257 atoms): 8,096 s on 32 vCPUs (Intel Xeon 6975P-C).", "HSE06 relaxation and search for lower states of the perfect supercell, in the DFT code (256 atoms): 110 s on one H100.", "HSE06 relaxation and search for lower states, in the DFT code (257 atoms): 120 s on one H100.", "HSE06 saddle search and search for lower states, in the DFT code (257 atoms): 155 s on one H100.", "PBEsol relaxation and search for lower states of the perfect supercell, in the DFT code (256 atoms): 418 s on 32 vCPUs (AMD EPYC 9755).", "PBEsol relaxation and search for lower states, in the DFT code (257 atoms): 443 s on 32 vCPUs (Intel Xeon 6975P-C).", "PBEsol saddle search and search for lower states, in the DFT code (257 atoms): 562 s on 32 vCPUs (AMD EPYC 9755)."]}